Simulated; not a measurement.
{"formula": "AlPO4", "space_group": "C2", "property": "relaxed structure and formation energy", "method": {"name": "r²SCAN", "program": "dft", "known_error": "On oxides and halides in our tests, it missed measured formation enthalpies by 0.07 eV per atom and volumes by 1% on average. Its competing phases and elements may have used any of our builds. Put on one zero, their energies agreed within 0.13 meV per atom in nine of ten, but about one magnetic run in fifty ended in another state."}, "notes": ["A learned potential took the relaxation's first steps, and DFT finished it. No distortion of lower symmetry was looked for, except any that an order of spins or orbitals brings, so the crystal may be unstable against one.", "The hull is built from a list of measured and predicted phases of these elements, in the same method. Most of those were relaxed by a learned potential and then loosely by DFT, which in a few left the potential's cell as it was.", "A label such as Al1 counts that element's sites, in the structure's order.", "The formation energy is relative to fcc Al, black P (measured enthalpies usually start from red P or else from white P, which lies higher) and O₂ molecules.", "A real form can lie above another if it is made at high pressure or temperature. DFT can also misrank two forms, as r²SCAN puts rutile above anatase, and hcp Co above bcc.", "The gap in r²SCAN is typically 20 to 30% too narrow, by our tests."], "values": {"formation_energy_eV_per_atom": -2.847, "energy_above_hull_meV_per_atom": 14, "cohesive_energy_eV_per_atom": 5.9, "band_gap_eV": 6.34, "gap_is_direct": false, "least_direct_gap_eV": 6.38, "density_g_per_cm3": 2.09, "volume_Å3_per_atom": 16.15, "magnetic_order": "none", "dimensions_of_bonding": 3, "is_polar": true, "nearest_neighbours_Å": {"P–O": 1.52, "Al–O": 1.73}, "neighbours": {"Al1, Al2 and Al3": "4 O at 1.73 to 1.74 Å [AlO₄ tetrahedron]", "P1, P2 and P3": "4 O at 1.52 to 1.53 Å", "O1, O2, O3, O4, O5, O6, O7, O8, O9, O10, O11 and O12": "1 P at 1.52 to 1.53 Å and 1 Al at 1.73 to 1.74 Å (P–O–Al 142 to 153°)"}, "lowest_mixture_of_other_formulas": [{"formula": "AlP3O9", "space_group": "P2_1/c", "share_of_atoms": 0.542, "formation_energy_eV_per_atom": -2.554, "structure_is_from": "the Materials Project"}, {"formula": "Al3O3(PO4)", "space_group": "R3m", "share_of_atoms": 0.458, "formation_energy_eV_per_atom": -3.046, "structure_is_by_analogy": true}], "energy_above_that_mixture_meV_per_atom": -67}, "measured": ["Measured at an unlisted temperature: a = 16.444 Å, b = 5.108 Å, c = 13.485 Å and β = 91.74° (Kirchner et al., Microporous and Mesoporous Materials 39, 319, 2000; COD 1526644). The relaxed volume is 2.7% larger. In the measured cell, the relaxed fractional coordinates put the farthest atom 0.46 Å from its measured place. One P atom's 4 nearest O in the measured crystal lie at a mean of 1.58 Å, and in the relaxed one the same atoms lie at a mean of 1.53 Å. One Al atom's 4 nearest O in the measured crystal lie at a mean of 1.78 Å, and in the relaxed one the same atoms lie at a mean of 1.74 Å. Either the calculation or the measurement may be at fault, since published coordinates are often much less sure than the cell.", "Measured on AlPO4 (trigonal, P3121): density 2.556 g/cm³ (single crystal, 298 K).", "Measured on AlPO4 (phase not stated): density 2.56 g/cm³ (specific gravity).", "Measured on AlPO4 (P3121): density 2.57 g/cm³ (printed as specific gravity).", "Measured on AlPO4 (P3221): formation enthalpy -1734 kJ/mol (298.15 K, HF solution calorimetry of Juza et al.).", "Measured on AlPO4 (P3221): formation enthalpy -1734 kJ/mol, or -2.995 eV/atom (298.15 K, HF solution calorimetry of Juza et al.).", "Measured on AlPO4 (phase not stated): formation enthalpy -1733.8 kJ/mol (single crystal, 298 K).", "Measured on AlPO4 (phase not stated): optical gap 8.1 eV.", "Measured: volume 15.72 Å³/atom (diffraction)."], "structure": {"cell": {"a": 16.654, "b": 5.137, "c": 13.597, "beta": 91.37}, "sites": [["Al", "4c", 0.0494, 0, 0.2313], ["Al", "4c", 0.1481, 0.6058, 0.5367], ["Al", "4c", 0.168, 0.4881, 0.9146], ["P", "4c", 0.054, 0.4998, 0.7307], ["P", "4c", 0.1458, 0.9886, 0.0388], ["P", "4c", 0.165, 0.1054, 0.4127], ["O", "4c", 0.014, 0.6831, 0.2419], ["O", "4c", 0.0262, 0.2185, 0.7412], ["O", "4c", 0.0769, 0.5488, 0.6245], ["O", "4c", 0.0806, 0.0503, 0.1117], ["O", "4c", 0.1321, 0.9152, 0.4884], ["O", "4c", 0.1274, 0.5463, 0.7981], ["O", "4c", 0.1335, 0.7125, 0.9997], ["O", "4c", 0.1315, 0.0431, 0.3105], ["O", "4c", 0.1398, 0.1786, 0.9524], ["O", "4c", 0.1401, 0.3811, 0.441], ["O", "4c", 0.2281, 0.013, 0.0907], ["O", "4c", 0.2437, 0.5829, 0.5902]], "relaxed_in": "r²SCAN", "before_relaxation": {"source": "a calculated one from the Materials Project", "space_group": "C2", "cell": {"a": 16.398, "b": 5.16, "c": 13.622, "beta": 91.71}, "sites": [["Al", "4c", 0.0495, 0, 0.2298], ["Al", "4c", 0.1455, 0.5984, 0.5332], ["Al", "4c", 0.1672, 0.4918, 0.9132], ["P", "4c", 0.054, 0.5001, 0.729], ["P", "4c", 0.143, 0.9924, 0.0353], ["P", "4c", 0.1641, 0.0979, 0.4112], ["O", "4c", 0.0132, 0.686, 0.2421], ["O", "4c", 0.025, 0.2222, 0.7404], ["O", "4c", 0.0751, 0.5469, 0.6228], ["O", "4c", 0.0783, 0.048, 0.1097], ["O", "4c", 0.1284, 0.9021, 0.4822], ["O", "4c", 0.1299, 0.5432, 0.7945], ["O", "4c", 0.1298, 0.7218, 0.9934], ["O", "4c", 0.1346, 0.0417, 0.3069], ["O", "4c", 0.136, 0.188, 0.9518], ["O", "4c", 0.1364, 0.3681, 0.4404], ["O", "4c", 0.2272, 0.0118, 0.0857], ["O", "4c", 0.2432, 0.5803, 0.5851]]}}, "notes_on_the_results": {"notes": ["Through its 4 O, each Al shares corners with 4 P. Through its 4 O, each P shares corners with 4 Al.", "The crystal lies 14 meV per atom above another structure of this formula, a measured one (COD 9010367) in space group P3_121. That structure has a formation energy of −2.860 eV per atom and 12.9 Å³ per atom, and is listed with 18 atoms in its primitive cell. On its own mesh of k-points, that structure's gap is 6.5 eV in r²SCAN.", "No moments survive from a start with parallel spins.", "The band gap is indirect, from the zone-boundary point k = (1, 0, 0) to Γ. The least direct gap lies at Γ. Here k is in the reciprocal axes of the conventional cell."]}, "run_times": {"relaxation_and_ground_state": ["The learned potential PET-MAD, first guess at the structure, which DFT may not use (36 atoms): 17 s on 4 vCPUs (AMD EPYC).", "r²SCAN single point, 2 runs (36 atoms): 16 s (24 k-points, spin-polarised) and 22 s (80 k-points) on 16 vCPUs (AMD EPYC).", "r²SCAN relaxation (36 atoms, 24 k-points, 6 steps): 18 s on 16 vCPUs (AMD EPYC).", "r²SCAN single point with band energies, 2 runs (36 atoms, 24 k-points): 13 s (bands at 10 k-points) and 22 s (bands at 34 k-points) on 16 vCPUs (AMD EPYC).", "Together these used 25 vCPU-minutes."]}}